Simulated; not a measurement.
{"property": "adsorption energy", "adsorbate": "SiH3(NiPr2)", "adsorbate_name": "(diisopropylamino)silane", "adsorbate_formula": "C6H17NSi", "surface": "bare Al(111)", "series": ["Adsorption of the monoaminosilanes on bare Al(111), changing the amino group", "Adsorption of SiH3(NiPr2) on the close-packed faces of bare metals, changing the metal"], "definition": "The energy of the slab with one adsorbate, less those of the relaxed clean slab and the free adsorbate, so that a negative one means binding. It has no zero-point, thermal or spin–orbit term.", "method": "Plane-wave PAW DFT in our DFT code, with a dipole correction and Gaussian smearing of 0.2 eV, extrapolated to none. r²SCAN+rVV10 relaxed the slabs at a cutoff of 570 eV with a shifted 2×2 mesh, and their energies are single points with a Γ-centred 3×3 mesh. rev-vdW-DF2 and vdW-DF2 each relaxed the lowest structure and its references again, with no search of its own (so a looser form may be lower in it) and with the slab scaled to its own lattice, at 510 eV (570 for vdW-DF2). VASP 6.6.1 repeated the main single points at 600 eV, from two starts of the spins and with a free moment. Its slabs had real-space projectors, and each of their starts began with a rough run in RPBE. The free adsorbate is in a box, at Γ with 0.01 eV of smearing, relaxed from a conformer that the learned potential OrbMol chose. Our DFT code's cutoffs are the middle of a smooth edge, and its single points have its search for lower electronic states. The slab's runs have no spin.", "slab": "The slab was cut from the bulk crystal, with 4 atomic layers. The lowest 2 are held at the bulk's places. Its cell has 64 Al, and one adsorbate on one side, which is 0.91 per nm².", "search": "The learned potential PET-MAD with D3 and another learned potential proposed poses from 240 starts and 48 further moves. DFT took a few steps in 10 trials, and went on to relax 5. The search was for the whole molecule, and didn't look for its reactions, whose products may lie much lower. Starts were put in contact, so a barrier may lie between the gas and a structure here.", "known_errors": "Against 16 measured energies of NH₃ and small organic molecules on Cu, Ag, Au and Pt, r²SCAN+rVV10 failed our check. It missed them by 0.22 eV on average (31% of their mean), always binding too strongly, and changes between like cases by 0.22 eV (42%). The other methods' errors in the energies were 11% in rev-vdW-DF2, 34% in vdW-DF2 and 55% in RPBE (4 cases). None of those adsorbates had Si. Against the RPA on its own structures, on Cu, Ru, Mo and TiN, r²SCAN+rVV10 bound molecules more strongly by 0.42 eV on average (44%, in 38 cases), and atoms and radicals by 0.45 eV (12%, in 17). rev-vdW-DF2 did so by 21% and 13%. In 70 random cases, two searches that were at least as thorough as this one differed by over 0.05 eV in five (by up to 1.2 eV, or about 50%), and in a sixth only one of them found a minimum with the molecule whole. So a lower structure is missed in a few per cent or more. In 25 cases, 1.3 to 2 times the area moved the energy by 0.02 eV on average (1%), and 0.19 at most. On ten metallic faces two more held layers moved CO's and O's energies by 0.06 eV on average (2%), and by 0.13 at most.", "adsorption_energy_eV": {"r²SCAN+rVV10": -0.53, "rev-vdW-DF2": -0.55, "vdW-DF2": -0.44, "r²SCAN+rVV10 in VASP": -0.55}, "agreement": "The 3 functionals agree on the sign. They span 0.11 eV, or 21% of r²SCAN+rVV10's value.", "log10_of_the_desorption_rate_per_s": {"about": "Only an estimate, which takes the binding energy for the barrier. Its prefactor of 1e16 per second is assumed, and could be off by two or three powers of ten. Each 0.1 eV of error in the energy is about another, and r²SCAN+rVV10 mostly binds too strongly, so the true rate is probably higher, and may lie outside the range. A reaction may come first.", "150 °C": {"r²SCAN+rVV10": 10, "range_over_the_functionals": [9, 11]}, "300 °C": {"r²SCAN+rVV10": 11, "range_over_the_functionals": [11, 12]}}, "in_r²SCAN+rVV10": {"geometry": {"about": "A bond here is a distance within 0.4 Å of the sum of two covalent radii, or 0.3 Å with H, and a partial one within about 0.7 Å.", "binding": "Its H is near enough to the surface's Al for a long or partial bond.", "bonds_to_the_surface": {"adsorbate H (which had bonds to 1 Si) to surface Al": {"ang": [2.06], "bond_index_ICOBI": [0.16]}}, "height_of_its_lowest_Si_over_the_outermost_Al_ang": 3.48, "its_most_changed_bonds_free_and_adsorbed_ang": {"Si–H": [[1.485, 1.526], [1.495, 1.483], [1.484, 1.48]]}, "largest_move_in_the_slab_but_for_H_ang": {"Al": 0.05}, "shortest_distance_to_its_periodic_images_ang": 5.22}, "parts_of_the_energy_eV": {"straining_the_slab": 0.0, "straining_the_adsorbate": 0.06, "between_its_periodic_images_without_the_slab": -0.01, "joining_the_two_in_those_shapes": -0.58}, "rVV10's_term_within_the_whole_eV": -0.37, "bader_charges_e": {"warning": "Some basins in these runs were ill defined or lay off the nuclei, so these charges are less sure than usual.", "net_on_the_adsorbate's_atoms": -0.09, "at_its_closest_bonds_before_and_after": {"adsorbate H (which had bonds to 1 Si)": [-0.7, -0.78], "surface Al": [0.01, 0.23]}}, "dipole_of_the_free_adsorbate_debye": 1.41, "work_function_clean_and_covered_eV": [4.17, 3.44], "other_relaxed_structures": [{"binding": "No atom of it is within bonding distance of the surface, and it has no ordinary hydrogen bond.", "energy_from_the_same_zero_eV": -0.51}, {"binding": "It is split into C6H16NSi (bonded to the surface's Al) and H (bonded to the surface's Al). Within the adsorbate 1 Si–H bond opened.", "energy_from_the_same_zero_eV": 0.04}], "structure": {"about": "In Å, from the slab's nearest atom, with z along the outward normal.", "cell_ang": [[11.281, 0.0, 0.0], [-5.641, 9.77, 0.0], [0.0, 0.0, 28.0]], "adsorbate": ["Si -0.05 0.38 3.48", "H 1.28 0.97 3.73", "H -1.09 1.44 3.46", "H 0.04 -0.15 2.05", "C 1.78 -1.78 4.54", "C 0.31 -2.04 4.83", "C -0.19 -3.24 4.03", "N -0.51 -0.83 4.60", "C -1.90 -0.93 5.10", "C -2.22 0.22 6.06", "C -2.94 -1.02 3.98", "H 1.94 -1.57 3.47", "H 2.17 -0.95 5.12", "H 2.36 -2.68 4.78", "H 0.22 -2.27 5.90", "H -0.10 -3.04 2.96", "H -1.24 -3.47 4.24", "H 0.40 -4.13 4.26", "H -1.94 -1.86 5.67", "H -2.19 1.18 5.54", "H -1.49 0.25 6.87", "H -3.21 0.09 6.49", "H -2.71 -1.83 3.29", "H -3.93 -1.19 4.39", "H -2.98 -0.09 3.41"], "nearest_atoms_of_the_slab": ["Al 0.00 0.00 0.00", "Al -1.42 -2.45 -0.05", "Al 1.42 -2.45 -0.03", "Al -2.83 0.00 -0.02", "Al 2.83 0.00 -0.01", "Al 0.00 -4.89 0.00", "Al 1.41 2.45 -0.02", "Al -1.41 2.45 -0.01", "Al -4.24 -2.44 0.00", "Al 4.23 -2.45 0.02"]}}, "as_the_other_functionals_relaxed_it": {"rev-vdW-DF2": {"lattice_longer_by_percent": 1.3, "distance_from_its_H_to_Al_ang": 2.1}, "vdW-DF2": {"lattice_longer_by_percent": 2.6, "binding": "No atom of it is within bonding distance of the surface, and it has no ordinary hydrogen bond.", "distance_from_its_H_to_Al_ang": 2.93}}, "orbital_levels_from_the_vacuum_eV": {"about": "An empty level within 1.2 eV of the vacuum is left out.", "r²SCAN+rVV10": {"free_adsorbate": {"highest_filled": -5.15}}}, "runs_below": "They are those on the slab with its adsorbate, and any that ran out of memory. The references' had like inputs, and are left out with their warnings. The first steps were stopped after six on purpose, which our DFT code can call a failure.", "run_times": ["relaxations with a learned potential, and not DFT (89 atoms): 31 s on one shared H100.", "search for poses with the learned potential PET-MAD-S 1.6.0 and D3 (89 atoms): 1,431 s on 16 vCPUs (AMD EPYC).", "r²SCAN+rVV10 first steps from several poses in our DFT code, 3 runs (89 atoms): 167 to 510 s each on 8 vCPUs (AMD EPYC, Intel Xeon).", "r²SCAN+rVV10 relaxation in our DFT code, 4 runs (89 atoms): 45 to 268 s each on 8 vCPUs (AMD EPYC, Intel Xeon).", "r²SCAN+rVV10 single point in our DFT code, 5 runs (89 atoms): 51 to 233 s each on 8 vCPUs (AMD EPYC, Intel Xeon).", "rev-vdW-DF2 relaxation in our DFT code (89 atoms): 68 s on 8 vCPUs (AMD EPYC).", "rev-vdW-DF2 single point in our DFT code (89 atoms): 122 s on 8 vCPUs (Intel Xeon).", "vdW-DF2 relaxation in our DFT code (89 atoms): 148 s on 8 vCPUs (AMD EPYC).", "vdW-DF2 single point in our DFT code (89 atoms): 83 s on 8 vCPUs (Intel Xeon)."]}